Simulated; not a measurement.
{"formula": "BaZnTiF7", "space_group": "P2_1/c", "property": "Bader charges", "method": {"name": "r²SCAN+U (U = 1.4 eV on Ti), with Bader's analysis of the density", "program": "our DFT code", "known_error": "In our tests on over 100 crystals, our DFT code's and VASP's mean charges of an element differed by 0.01 e in the median, and by about 0.3 e at most, in perchlorates, where our DFT code's match a calculation with all the electrons."}, "notes": ["A Bader charge is not an oxidation state: in a salt it's usually smaller, and in an alloy it also counts how the atoms share the space.", "Our own script averages the atoms' charges, and gives any maximum of the density on a bond between two like atoms of a non-metal or metalloid to those atoms.", "The remaining notes are on the crystal's structure and ground state.", "In our tests on five chlorides and bromides, the gap in r²SCAN with a U was up to 1.5 eV too narrow. We have tested no fluoride, whose gap may be several eV too narrow.", "r²SCAN+U can choose the wrong magnetic order, or give one to a crystal that really has none.", "A U can give moments to a compound with one d electron that really has none, as it does the metal SrVO₃, and VO₂, whose ions really pair."], "caution": "The crystal's structure or ground state is in some doubt; see the notes after the results.", "structure": {"cell": {"a": 5.665, "b": 9.923, "c": 9.56, "beta": 92.84}, "sites": [["Ba", "4e", 0.2344, 0.1844, 0.0014], ["Zn", "4e", 0.1936, 0.6016, 0.8101], ["Ti", "4e", 0.3045, 0.6102, 0.1893], ["F", "4e", 0.0167, 0.7113, 0.2481], ["F", "4e", 0.1067, 0.5399, 0.6242], ["F", "4e", 0.131, 0.0559, 0.6254], ["F", "4e", 0.2434, 0.6932, 0.0039], ["F", "4e", 0.3805, 0.0546, 0.3786], ["F", "4e", 0.3939, 0.5416, 0.3679], ["F", "4e", 0.4746, 0.7175, 0.7502]], "relaxed_in": "r²SCAN+U (U = 1.4 eV on Ti)", "starting_structure": "a calculated one from the Materials Project"}, "values": {"mean_charges_e": {"Ba": 1.77, "Zn": 1.51, "Ti": 2.2, "F": -0.78}, "mean_basin_volumes_Å3": {"Ba": 23.5, "Zn": 8.5, "Ti": 8.0, "F": 13.4}}, "ground_state": {"method": "r²SCAN+U", "program": "our DFT code", "energy_above_hull_meV_per_atom": 3, "magnetic_order": "ferromagnetic", "kind_of_order_is_decided_in_this_method": false}, "notes_on_the_results": {"notes": ["The remaining notes are on the crystal's structure and ground state.", "The magnetic order is undecided, since the lowest states are too close to rank with confidence.", "The gap depends on the order: in r²SCAN+U and on the same k-points, another state, with opposed spins and no net moment, has a gap that is 0.06 eV wider."]}, "run_times": {"this_property": ["Our DFT code, r²SCAN+U single point with Bader charges (40 atoms, 84 k-points, spin-polarised): 2.6 min on 16 vCPUs (Intel Xeon)."]}}